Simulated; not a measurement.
{"formula": "CaMg6MnO8", "space_group": "P4/mmm", "property": "Bader charges", "method": {"name": "r²SCAN+U (U = 1.7 eV on Mn), with Bader's analysis of the density", "program": "our DFT code", "known_error": "In our tests on over 100 crystals, our DFT code's and VASP's mean charges of an element differed by 0.01 e in the median, and by about 0.3 e at most, in perchlorates, where our DFT code's match a calculation with all the electrons."}, "notes": ["Sites are numbered by element in the order of the structure's list, and are given only where an element's atoms differ by 0.05 e or more.", "A Bader charge is not an oxidation state: in a salt it's usually smaller, and in an alloy it also counts how the atoms share the space.", "Our own script averages the atoms' charges, and gives any maximum of the density on a bond between two like atoms of a non-metal or metalloid to those atoms.", "The remaining notes are on the crystal's structure and ground state.", "In our tests on oxides of divalent Mn or Ni, the gap in r²SCAN with a U was mostly too narrow, by up to 1.8 eV.", "r²SCAN+U can choose the wrong magnetic order, or give one to a crystal that really has none."], "caution": "The crystal's structure or ground state is in some doubt; see the notes after the results.", "values": {"mean_charges_e": {"Ca": 1.48, "Mg": 1.75, "Mn": 1.46, "O": -1.68}, "charges_of_unlike_sites_e": {"O1": -1.74, "O2": -1.55, "O3": -1.7, "O4": -1.71}, "mean_basin_volumes_Å3": {"Ca": 9.7, "Mg": 4.7, "Mn": 9.5, "O": 14.5}}, "structure": {"cell": {"a": 4.349, "c": 8.632}, "sites": [["Ca", "1a", 0, 0, 0], ["Mg", "1b", 0, 0, 0.5], ["Mg", "1d", 0.5, 0.5, 0.5], ["Mg", "4i", 0, 0.5, 0.2593], ["Mn", "1c", 0.5, 0.5, 0], ["O", "2e", 0, 0.5, 0.5], ["O", "2f", 0, 0.5, 0], ["O", "2g", 0, 0, 0.265], ["O", "2h", 0.5, 0.5, 0.2591]], "relaxed_in": "r²SCAN+U (U = 1.7 eV on Mn)", "starting_structure": "a calculated one from the Materials Project"}, "ground_state": {"method": "r²SCAN+U", "program": "our DFT code", "energy_above_hull_meV_per_atom": 75, "magnetic_order": "antiferromagnetic"}, "notes_on_the_results": {"notes": ["The remaining notes are on the crystal's structure and ground state.", "Learned potentials relaxed some other structures of this formula and put them higher, and DFT didn't calculate them, so one may still be lower."]}, "run_times": {"this_property": ["Our DFT code, r²SCAN+U single point with Bader charges (32 atoms, 108 k-points, spin-polarised): 27 s on 16 vCPUs (AMD EPYC)."]}}